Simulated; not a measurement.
{"material": "amorphous B₄₂H₂₃Si₂₃N₁₂ at 1.703 g/cm³", "nominal_atomic_percent": {"B": 42.0, "H": 23.0, "N": 12.0, "Si": 23.0}, "how_its_cells_were_made": "Learned potentials (NEPs) cooled 6 melts of about 118 atoms (starting temperature 2500 to 2800 K) at 5.4 to 24 K/ps, at the stated density. Of several coolings of each, the amorphous one of lowest energy was annealed by the learned potential PET-MAD. The amorphous ones were 6 from NEP89. VASP, in r²SCAN+rVV10 without spin, then relaxed each glass's atoms at 0 K. Springs hindered gas molecules from forming while it was hot. The density is an input. So fast a quench leaves far more dangling bonds than a real film has, and the composition may really crystallise or unmix.", "cell": "Number 2 of 6. One cell's values scatter about the glass's.", "atoms_in_the_cell": {"B": 49, "H": 27, "N": 14, "Si": 27}, "structure": {"method": "A learned potential's quench, last relaxed in r²SCAN+rVV10 by our DFT code.", "cubic_cell_side_angstrom": 11.38, "positions_angstrom": {"B": [[0.73, 11.27, 3.43], [2.67, 4.54, 1.62], [7.89, 1.38, 8.89], [7.98, 5.91, 7.76], [3.98, 10.41, 10.95], [7.89, 0.11, 4.94], [2.74, 6.85, 2.37], [6.74, 8.31, 11.07], [6.12, 7.08, 9.98], [1.63, 8.99, 3.0], [7.54, 3.0, 8.55], [6.86, 0.97, 10.56], [6.2, 3.49, 7.54], [0.93, 9.65, 5.32], [5.27, 10.83, 3.9], [11.12, 1.36, 8.27], [1.99, 5.36, 6.4], [9.43, 0.89, 9.29], [2.32, 8.58, 0.65], [5.2, 9.35, 0.22], [1.91, 7.31, 4.78], [10.88, 0.17, 9.65], [6.29, 9.33, 3.83], [6.05, 3.6, 9.43], [7.9, 4.15, 7.27], [3.67, 8.63, 11.02], [6.49, 5.24, 7.13], [8.83, 5.11, 10.8], [6.26, 0.78, 4.64], [0.35, 10.48, 7.62], [8.0, 0.15, 0.33], [0.78, 10.33, 1.08], [7.87, 9.8, 4.44], [5.27, 4.79, 8.39], [7.51, 11.32, 2.01], [9.57, 0.26, 10.86], [9.28, 6.6, 6.77], [7.62, 1.08, 3.46], [6.34, 6.36, 8.4], [7.67, 9.65, 2.72], [3.0, 5.16, 4.16], [0.2, 0.67, 5.74], [8.43, 1.54, 10.64], [5.48, 5.32, 10.04], [6.45, 10.45, 5.18], [6.08, 10.32, 2.41], [8.63, 10.99, 3.38], [5.15, 7.7, 11.34], [6.02, 0.65, 2.82]], "H": [[0.5, 1.0, 3.04], [2.82, 1.63, 1.35], [10.82, 2.5, 8.06], [7.09, 3.83, 2.01], [10.03, 3.89, 4.92], [6.18, 5.62, 5.88], [8.56, 0.48, 5.85], [10.77, 6.16, 8.18], [8.19, 8.77, 2.13], [5.79, 8.25, 3.95], [1.55, 4.86, 7.4], [9.69, 7.38, 3.92], [0.98, 4.6, 10.93], [11.11, 1.9, 1.05], [5.27, 9.69, 1.58], [1.56, 4.32, 2.01], [8.11, 2.16, 3.34], [9.8, 11.02, 3.22], [2.31, 1.96, 5.14], [9.16, 9.2, 8.32], [4.09, 10.73, 4.06], [3.64, 10.99, 0.59], [9.8, 5.2, 0.12], [7.59, 8.08, 0.48], [5.34, 1.41, 2.21], [8.61, 9.09, 5.16], [11.3, 1.74, 5.28]], "N": [[1.66, 6.76, 6.12], [0.67, 10.99, 4.84], [0.23, 10.39, 9.07], [2.76, 4.59, 5.45], [0.66, 9.35, 6.71], [2.32, 8.16, 2.04], [2.56, 6.45, 3.77], [0.1, 0.42, 7.14], [1.08, 10.23, 2.49], [1.52, 7.92, 8.9], [1.48, 8.64, 4.4], [1.08, 9.21, 0.16], [10.54, 7.05, 7.69], [3.22, 5.85, 1.37]], "Si": [[5.38, 2.06, 6.19], [6.1, 4.83, 2.48], [1.38, 1.54, 9.78], [4.86, 5.94, 0.65], [0.82, 7.75, 7.31], [8.72, 7.36, 5.06], [8.11, 6.64, 9.79], [6.64, 11.28, 8.53], [3.44, 2.93, 5.22], [3.54, 0.48, 9.63], [2.13, 3.75, 10.5], [5.13, 7.92, 8.0], [0.49, 8.92, 9.92], [6.75, 10.26, 10.59], [5.71, 9.87, 6.93], [3.64, 2.78, 0.87], [4.45, 0.34, 7.53], [3.22, 7.66, 9.35], [9.78, 8.09, 9.09], [9.25, 4.42, 8.78], [5.14, 2.07, 10.46], [7.27, 5.64, 4.44], [4.13, 3.74, 3.12], [3.53, 5.29, 9.29], [0.09, 0.66, 0.31], [7.84, 3.48, 10.61], [9.05, 4.68, 5.72]]}}, "density": {"method": "It's an input.", "g_per_cm3": 1.7}, "pressure": {"method": "The static pressure at that density, in r²SCAN+rVV10 by our DFT code.", "known_error": "It was within 1.5 GPa of VASP's in 19 films. It depends on the quench, and isn't a prediction of a deposited film's stress.", "gpa": -2.5}, "thermal_conductivity": {"method": "Calculated by the harmonic theory of Allen and Feldman, in r²SCAN+rVV10 without spin, by our plane-wave PAW DFT code. That relaxed the cell's atoms again at its volume, to 0.003 eV/Å, and found its force constants by perturbation theory, at 500 eV and the k-point (¼, ¼, ¼). They were interpolated to 4×4×4 wavevectors. The long-ranged forces of the Born charges are left out in this cell, where the filled and empty levels at that k-point, which may be a defect's, lie within 0.5 eV, and the levels there are smeared by 0.05 eV. A mode's diffusivity sums its couplings to the others by the heat flux, and we gave that sum's delta function a Gaussian's standard deviation of 1.7 meV, which is four spacings of the lower half of the modes. The modes have Bose–Einstein statistics, and the structure is frozen at every temperature. Anharmonicity, the long free paths of sound waves, any electrons' heat and a film's interfaces are left out.", "known_error": "It failed its check, and can read far too low. For 17 films of silicon nitride, silicon and carbon at room temperature, it gave a median 0.7 of the measured value, and 0.4 to 1.0 for eight in ten. It told them apart no better than one constant does. Hydrogenated silicon came out at a third of the measured value, and a bulk diamond-like carbon at under a tenth. Three carbon films read 0.8 to 1.5 at room temperature, and 0.4 to 0.9 at 100 K.", "at_300_k_w_per_m_k": 0.572, "along_x_y_and_z_at_300_k_w_per_m_k": [0.419, 0.542, 0.756], "by_temperature_w_per_m_k": {"100 K": 0.284, "150 K": 0.395, "200 K": 0.474, "250 K": 0.531, "300 K": 0.572, "400 K": 0.626, "500 K": 0.658, "600 K": 0.677}}, "run_times": ["r²SCAN+rVV10 relaxation, perturbation theory and Allen–Feldman sums in our DFT code (117 atoms): 548 s on 16 vCPUs (AMD EPYC)."]}